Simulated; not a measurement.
{"formula": "Ga2Se5", "space_group": "I4/m", "property": "dielectric response", "method": {"name": "r²SCAN perturbation theory for the field, and r²SCAN+rVV10 finite displacements for the vibrations, at 0 K", "program": "dft", "known_error": "In our tests against measurements, in r²SCAN, electronic permittivities of main-group and closed-shell compounds were typically 4% too high (65 crystals), and static ones from 20 to 40 were 16% off (20, mostly measured at room temperature)."}, "notes": ["The indices and the reflectance, at normal incidence, hold well below the gap and above the vibrations, and the polarisability is by Clausius and Mossotti's relation. A single permittivity is a mean over directions, and the single index and the reflectance follow from the mean electronic permittivity. The principal indices are listed lowest first, and the birefringence is their spread.", "Tensors have x along a and y in the plane of a and b, and a Born tensor is that of the atom at its site's listed position, with a row for each direction of the field. An element's sites are numbered in the structure's order.", "The listed frequencies are harmonic, at Γ and transverse, with each degenerate set given once. Stability away from Γ wasn't calculated.", "The remaining notes are on the crystal's structure and ground state.", "The gap in r²SCAN+rVV10 is typically 20 to 30% too narrow, by our tests."], "caution": "The crystal's structure or ground state is in some doubt; see the notes after the results.", "structure": {"cell": {"a": 7.283, "c": 6.425}, "sites": [["Ga", "4d", 0, 0.5, 0.25], ["Se", "2a", 0, 0, 0], ["Se", "8h", 0.1752, 0.3214, 0]], "relaxed_in": "r²SCAN+rVV10", "starting_structure": "a calculated one from the Alexandria database"}, "values": {"static_permittivity": 23.4, "electronic_permittivity": 9.68, "ionic_permittivity": 13.7, "refractive_index": 3.11, "principal_refractive_indices": [2.7, 3.296, 3.296], "birefringence": 0.596, "reflectance_below_the_gap": 0.264, "electronic_polarisability_Å3_per_formula_unit": 30.2, "static_permittivity_tensor": [[29.9, 0, 0], [0, 29.9, 0], [0, 0, 10.3]], "electronic_permittivity_tensor": [[10.9, 0, 0], [0, 10.9, 0], [0, 0, 7.29]], "born_charges_e": [{"site": "Ga", "mean": 2.84, "tensor": [[2.54, 1.25, 0], [-1.25, 2.54, 0], [0, 0, 3.44]]}, {"site": "Se1", "mean": 3.22, "tensor": [[5.25, -1.2, 0], [1.2, 5.25, 0], [0, 0, -0.85]]}, {"site": "Se2", "mean": -2.23, "tensor": [[-1.31, -0.24, 0], [0.41, -3.86, 0], [0, 0, -1.51]]}], "infrared_active_frequencies_cm-1": [99, 118, 133, 237, 239], "permittivity_that_each_adds": [4.74, 7.06, 0.28, 0.71, 0.92], "other_optical_frequencies_cm-1": [83, 131, 134, 162, 171, 206, 213, 292], "highest_polar_longitudinal_frequency_cm-1": 271}, "ground_state": {"method": "r²SCAN+rVV10", "program": "dft", "energy_above_hull_meV_per_atom": 39, "magnetic_order": "none"}, "notes_on_the_results": {"notes": ["Of the 13.7 that the ions add to the mean permittivity, 7.06 comes from the vibration at 118 cm⁻¹ (kinetic energy 88% Se and 12% Ga) and 4.74 from that at 99 cm⁻¹ (89% Se and 11% Ga). The polar vibrations' mean frequency, weighted by what each adds and taken over inverse squares, is 115 cm⁻¹.", "The lowest optical vibration's kinetic energy is 56% Ga and 44% Se, and the highest one's 58% Ga and 42% Se.", "The structure's symmetry forbids piezoelectricity.", "The remaining notes are on the crystal's structure and ground state.", "Another structure of this formula, one from OQMD in space group C2/m, lies 6 meV per atom below the crystal."]}, "run_times": {"this_property": ["r²SCAN+rVV10 finite-difference Γ-point phonons with their ground state (7 atoms, 96 k-points): 32 s on 16 vCPUs (AMD EPYC).", "r²SCAN DFPT permittivity and Born charges with their ground state (7 atoms, 96 k-points, further k-points of its own for the field's response): 27 s on 16 vCPUs (AMD EPYC).", "Together these used 16 vCPU-minutes."]}}